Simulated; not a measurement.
{"material": "amorphous Ti₄₈Lu₄₀Zr₁₂ oxide", "family": "amorphous high-κ oxides", "design": {"base": "Ti", "second": "Lu", "second_percent": 40, "third": "Zr", "third_percent": 12, "fourth": null, "fourth_percent": 0, "nitrogen": 0}, "nominal_atomic_percent": {"Lu": 14.29, "O": 64.29, "Ti": 17.14, "Zr": 4.29}, "method": "One cell of this glass, which learned potentials quenched from the melt and DFT then relaxed. One cell's values scatter about the glass's. Springs kept the hot anions from pairing. So fast a quench leaves more disorder than a real glass has, and the composition may really crystallise or unmix. VASP then calculated the cells in r²SCAN+rVV10 at one k-point, without spin. A cell counts as relaxed if no force is over 0.15 eV/Å. A learned potential proposes how the ions follow a strain or a field, and directions in which it slides are pinned. That can leave one cell's modulus a fifth too high. The moduli are Voigt's averages, an upper bound. Neighbours are counted within 1.32 times the cation's usual distance to its three nearest anions, and their means are over the cations. The mean bond length averages each kind of bond's median. The formation energy is from the elements' crystals and molecules, whose runs had their own cutoff and k-meshes, with no correction. The electrons' responses are plain r²SCAN's. The spectrum is of independent electrons on a finer mesh, with the empty bands raised by HSE06's shift. Tauc's line is fitted where α is 30,000 to 200,000 per cm, and no gap is given where it ends well below the cells' lowest transitions. The index is at 633 nm, from ε∞ in a finite field, with that spectrum's dispersion.", "check_against_measurements": {"summary": "Against measurements on dense films and bulk glasses of oxides and oxynitrides, this method's mean error, and its root-mean-square error in a change, were: density 1% low and 5% (45 cases); Young's modulus 18% low and 21% (29 cases); index 1% high and 3% (34 cases); dielectric constant κ 3% low and 37% (76 cases); Tauc gap 13% low and 23% (31 cases, and 1 with no value). Over amorphous materials of all sorts, they were 1% high and 2% for 50 bond lengths, and 1% high and 13% for 53 coordination numbers. No formation energy or thermal conductivity was compared.", "properties": {"density": {"bar": "met", "least_change_taken_as_resolved": "12%"}, "Young's modulus": {"bar": "missed, with an error in a change of 21% (23% among films), against a bar of 11% and 64% for predicting no change", "least_change_taken_as_resolved": "26%"}, "refractive index": {"bar": "missed, with an error in a change of 4.1% among films, against a bar of 3.5% and 19% for predicting no change", "least_change_taken_as_resolved": "7%"}, "dielectric constant κ": {"bar": "missed, with an error in a change of 37% (45% among films), against a bar of 15% and 90% for predicting no change", "least_change_taken_as_resolved": "57%"}, "Tauc gap": {"bar": "missed, with an error in a change of 23%, against a bar of 9% and 39% for predicting no change", "least_change_taken_as_resolved": "26%"}, "mean bond length": {"bar": "missed, with an error in a change of 2.7% among films, against a bar of 2% and 22% for predicting no change", "least_change_taken_as_resolved": "4%"}, "mean coordination number": {"bar": "missed, with an error in a change of 13% (15% among films), against a bar of 10% and 69% for predicting no change", "least_change_taken_as_resolved": "17%"}}}, "atoms_in_the_cell": {"Lu": 14, "O": 63, "Ti": 17, "Zr": 4}, "density_g_per_cm3": 6.33, "youngs_modulus_gpa": 133.808, "mean_coordination": 5.971, "mean_bond_length_angstrom": 2.102, "formation_energy_ev_per_atom": -3.558, "bulk_modulus_gpa": 109.377, "shear_modulus_gpa": 51.619, "failures": [], "structure_from_the_learned_potential": {"cubic_cell_side_angstrom": 10.818, "positions_angstrom": {"Lu": [[1.454, 1.585, 3.388], [9.469, 3.454, 1.164], [1.1, 5.343, 10.225], [4.434, 7.008, 1.363], [6.907, 9.995, 0.288], [9.858, 6.282, 5.352], [7.026, 3.313, 5.592], [3.641, 2.007, 7.092], [3.699, 0.267, 1.169], [7.645, 8.505, 3.596], [0.192, 2.277, 6.755], [4.633, 5.483, 9.047], [7.359, 7.82, 7.118], [2.015, 8.804, 3.032]], "O": [[1.821, 1.771, 8.042], [5.731, 0.517, 4.375], [8.958, 2.224, 5.871], [2.266, 8.892, 8.388], [0.371, 7.246, 9.581], [0.838, 6.939, 6.721], [10.646, 4.463, 6.908], [8.303, 0.588, 1.65], [8.88, 6.661, 3.177], [4.953, 3.544, 6.385], [6.4, 9.775, 2.475], [2.382, 3.867, 3.047], [0.665, 7.423, 1.999], [7.779, 3.666, 7.751], [5.021, 8.356, 7.188], [6.307, 7.391, 5.199], [5.77, 5.614, 0.17], [1.981, 3.309, 10.341], [0.535, 10.531, 2.334], [3.352, 1.865, 4.833], [4.013, 10.749, 6.579], [10.066, 4.333, 9.665], [7.215, 10.0, 7.285], [0.09, 5.047, 1.438], [2.128, 3.63, 6.043], [3.827, 8.893, 4.63], [7.588, 0.606, 9.61], [6.196, 6.85, 2.741], [8.083, 5.042, 5.03], [10.309, 9.471, 7.312], [0.191, 0.758, 5.15], [2.514, 0.01, 10.231], [2.294, 1.797, 1.43], [7.521, 4.37, 2.026], [7.661, 3.107, 10.738], [4.996, 9.883, 9.536], [6.152, 8.058, 0.398], [2.497, 5.26, 8.33], [0.817, 5.618, 4.36], [2.746, 5.398, 0.892], [10.321, 10.102, 10.282], [5.672, 4.413, 4.063], [0.576, 8.768, 4.632], [3.358, 8.946, 1.044], [7.529, 2.163, 3.728], [4.675, 3.388, 1.586], [9.015, 6.442, 7.534], [2.99, 6.802, 3.046], [8.992, 8.846, 1.605], [8.864, 8.227, 5.46], [7.965, 8.642, 9.425], [8.798, 10.454, 4.2], [10.277, 2.498, 3.125], [8.678, 6.362, 0.246], [3.009, 10.774, 3.175], [10.46, 1.658, 0.51], [3.786, 7.218, 9.969], [5.712, 0.994, 1.155], [5.289, 3.478, 9.7], [5.53, 1.309, 7.953], [6.486, 6.406, 8.59], [10.161, 1.345, 8.495], [3.514, 5.92, 5.772]], "Ti": [[3.357, 8.977, 9.857], [9.691, 7.148, 1.582], [0.668, 8.128, 8.111], [9.279, 4.764, 8.116], [9.204, 1.508, 4.241], [2.921, 3.555, 1.215], [6.712, 0.749, 2.683], [10.003, 10.716, 1.195], [7.101, 5.477, 3.421], [4.1, 0.046, 4.716], [4.559, 7.58, 5.606], [1.481, 5.734, 2.715], [6.179, 3.944, 0.688], [10.159, 9.702, 5.358], [7.232, 7.086, 10.186], [5.465, 10.248, 7.737], [1.844, 5.352, 6.673]], "Zr": [[6.859, 2.409, 9.025], [1.15, 1.456, 9.922], [3.82, 4.027, 4.729], [9.109, 10.457, 8.719]]}}, "structure_relaxed_by_dft": {"cubic_cell_side_angstrom": 10.674, "positions_angstrom": {"Lu": [[1.302, 1.497, 2.741], [9.278, 3.265, 1.014], [0.959, 5.396, 10.062], [4.415, 6.729, 1.382], [7.113, 9.744, 0.123], [9.711, 6.293, 5.199], [6.866, 3.192, 5.83], [3.784, 2.265, 6.838], [3.992, 10.531, 1.053], [6.991, 8.611, 3.661], [0.387, 2.106, 6.619], [4.386, 5.293, 9.082], [7.196, 7.657, 7.069], [1.983, 8.675, 3.077]], "O": [[2.081, 1.726, 7.929], [5.846, 10.482, 4.281], [8.935, 2.17, 5.995], [2.595, 8.434, 7.46], [0.591, 7.404, 9.297], [0.768, 6.72, 6.514], [0.005, 4.237, 6.834], [8.091, 0.831, 1.516], [8.701, 6.475, 3.183], [5.044, 3.775, 7.68], [5.994, 9.914, 1.953], [2.202, 3.572, 2.614], [0.644, 7.183, 1.959], [7.692, 3.612, 7.853], [5.073, 8.626, 7.583], [5.79, 7.629, 5.367], [5.863, 5.382, 0.156], [1.757, 3.283, 10.171], [0.523, 10.146, 2.256], [4.18, 2.068, 4.699], [4.132, 0.092, 6.581], [9.836, 4.266, 9.556], [7.395, 9.927, 6.972], [0.04, 4.816, 1.352], [2.346, 3.551, 5.687], [3.42, 8.851, 4.773], [7.224, 0.663, 9.126], [6.085, 6.74, 2.899], [8.005, 4.953, 5.142], [10.229, 9.374, 7.087], [0.177, 0.656, 4.963], [2.444, 10.169, 9.851], [2.632, 1.532, 0.927], [7.467, 4.153, 2.219], [7.388, 3.053, 10.593], [5.06, 10.191, 9.6], [6.131, 7.869, 0.385], [2.335, 5.152, 8.234], [0.687, 5.251, 4.263], [2.895, 5.283, 0.433], [9.504, 9.974, 10.275], [5.605, 4.478, 4.542], [0.282, 8.346, 4.479], [3.425, 8.588, 1.562], [7.279, 2.064, 3.997], [4.572, 4.2, 2.137], [8.937, 6.315, 7.418], [2.982, 6.127, 3.1], [8.641, 8.799, 1.744], [8.496, 8.162, 5.29], [7.763, 8.443, 9.1], [8.638, 10.384, 3.94], [9.991, 2.464, 3.066], [8.687, 6.371, 0.236], [2.983, 0.122, 3.19], [10.604, 1.493, 0.694], [3.808, 7.356, 9.757], [5.468, 1.795, 1.663], [4.664, 3.193, 10.25], [5.955, 1.572, 7.157], [6.263, 6.246, 8.452], [10.288, 1.206, 8.466], [3.408, 5.999, 5.787]], "Ti": [[3.623, 8.906, 8.994], [9.457, 7.135, 1.678], [0.812, 8.053, 7.718], [9.219, 4.613, 7.926], [9.062, 1.53, 4.304], [3.106, 3.413, 0.793], [6.585, 0.896, 2.684], [9.718, 10.536, 1.309], [7.042, 5.341, 3.566], [4.153, 0.171, 4.696], [4.108, 7.788, 6.004], [1.261, 5.415, 2.626], [6.027, 3.756, 1.065], [9.873, 9.509, 5.137], [7.096, 6.828, 10.014], [5.817, 10.446, 7.719], [1.825, 5.178, 6.539]], "Zr": [[6.35, 2.619, 8.944], [1.378, 1.291, 9.768], [3.677, 4.361, 4.096], [8.936, 10.399, 8.397]]}}, "run_times": ["melt and quench on the learned potential PET-MAD-S 1.6 (with VASP's single points, to correct its pressure), 6 runs (98 to 101 atoms): 5,930 to 9,531 s each on 4 vCPUs (AMD EPYC).", "r²SCAN+rVV10 relaxation in VASP, 6 runs (98 to 101 atoms): 1,806 to 9,459 s each on 16 vCPUs (AMD EPYC, Intel Xeon).", "r²SCAN response to a field in VASP, 4 runs (98 to 101 atoms): 1,794 to 3,997 s each on 16 vCPUs (AMD EPYC, Intel Xeon).", "r²SCAN+rVV10 force constants in VASP, 4 runs (98 to 101 atoms): 1,477 to 1,729 s each on 16 vCPUs (AMD EPYC, Intel Xeon).", "r²SCAN+rVV10 elastic constants in VASP, 6 runs (98 to 101 atoms): 2,564 to 4,748 s each on 16 vCPUs (AMD EPYC, Intel Xeon).", "HSE06 levels in VASP, 4 runs (98 to 101 atoms): 477 to 887 s each on 16 vCPUs (AMD EPYC, Intel Xeon).", "r²SCAN optical spectrum in VASP, 4 runs (98 to 101 atoms): 868 to 1,124 s each on 16 vCPUs (AMD EPYC, Intel Xeon)."]}